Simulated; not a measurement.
{"formula": "Y4Zr3O12", "space_group": "P1", "property": "surface energy and band edges", "of": {"face": "(1 0 -2)", "terminations": ["2 O, with 4 O at 0.28 Å beneath it as cut", "3 O, with 2 O at 0.26 Å beneath it as cut"]}, "method": {"name": "r²SCAN on a slab, with HSE06 for the band edges that are marked so", "program": "dft", "known_error": "In our tests on ten faces, ionisation energies were on average 0.4 eV off in HSE06 and 0.8 in r²SCAN, and up to 1.1 and 1.7 too low (MgO), and seven faces' affinities 0.3 and 0.4 eV off on average, and up to 0.9 and 1.2; the surface energy is untested."}, "notes": ["The band edges are the crystal's own, and leave out the face's states in the gap, which either side may hold.", "The cut breaks 8.5 Y–O (2.21 to 2.67 Å) and 6.0 Zr–O (2.08 to 2.41 Å) bonds per nm², for the two new faces together.", "The slab's two sides differ, so its energy and stress are their means, and any pair of numbers is in the order of the terminations.", "The slab is bare and stoichiometric. A learned potential (PET-OMat) chose its cut and starting positions, from which r²SCAN relaxed it, with its middle held. A reconstruction may have been missed.", "The remaining notes are on the crystal's structure and ground state.", "The gap in r²SCAN is typically 20 to 30% too narrow, by our tests."], "caution": "The crystal's structure or ground state is in some doubt; see the notes after the results.", "values": {"mean_surface_energy_J_per_m2": 1.02, "ionisation_energy_eV": [6.6, 6.35], "electron_affinity_eV": [1.76, 1.51], "ionisation_energy_hse06_eV": [7.3, 7.06], "electron_affinity_hse06_eV": [1.36, 1.11], "filled_surface_states_above_valence_top_eV": 0.49, "empty_surface_states_below_conduction_bottom_eV": 0.35, "mean_tensile_surface_stress_averaged_over_directions_N_per_m": 2.5, "outer_atoms_move_out_from_slab_middle_A": [{"O": {"least": -0.11, "greatest": 0.05}}, {"O": {"least": -0.24, "greatest": 0.03}}]}, "structure": {"cell": {"a": 6.373, "b": 6.394, "c": 6.392, "alpha": 98.85, "beta": 99.26, "gamma": 99.69}, "sites": [["Y", "1a", 0, 0, 0], ["Y", "1a", 0.0912, 0.2527, 0.5551], ["Y", "1a", 0.3928, 0.7812, 0.7246], ["Y", "1a", 0.5581, 0.0796, 0.2558], ["Zr", "1a", 0.3122, 0.5295, 0.1651], ["Zr", "1a", 0.7021, 0.3934, 0.8627], ["Zr", "1a", 0.8401, 0.7004, 0.4696], ["O", "1a", 0.0188, 0.3544, 0.954], ["O", "1a", 0.106, 0.9509, 0.679], ["O", "1a", 0.1141, 0.5733, 0.4223], ["O", "1a", 0.2724, 0.2283, 0.2738], ["O", "1a", 0.2769, 0.8077, 0.0493], ["O", "1a", 0.3815, 0.4461, 0.8044], ["O", "1a", 0.5209, 0.783, 0.4239], ["O", "1a", 0.6262, 0.0795, 0.9188], ["O", "1a", 0.6447, 0.4837, 0.1815], ["O", "1a", 0.7534, 0.3165, 0.5493], ["O", "1a", 0.7715, 0.7043, 0.7838], ["O", "1a", 0.8764, 0.9546, 0.2981]], "relaxed_in": "r²SCAN", "starting_structure": "a calculated one from the Materials Project", "slab": {"atoms": 114, "thickness_A": 18.1, "surface_cell": {"a": 6.39, "b": 13.31, "gamma": 103.6}}}, "ground_state": {"method": "r²SCAN", "program": "dft", "energy_above_hull_meV_per_atom": 7, "magnetic_order": "none"}, "notes_on_the_results": {"notes": ["The remaining notes are on the crystal's structure and ground state.", "The crystal lies 7 meV per atom above another structure of this formula, one from the Materials Project in space group P-1."]}, "run_times": {"this_property": ["The learned potential PET-OMat, first guess at the structure, which DFT may not use (19 atoms): 15 s on 4 vCPUs (AMD EPYC).", "The learned potential PET-OMat, screening and relaxations of candidate slabs, 5 runs (at most 128 atoms): from 78 s (1 face) to 16 min (22 faces) on 16 vCPUs (AMD EPYC), summing to 23 min.", "r²SCAN single point, 20 runs: from 9 s (19 atoms, 72 k-points) to 12 min (171 atoms, 24 k-points, cell with vacuum) on 16 vCPUs (AMD EPYC), summing to 36 min.", "r²SCAN single point (19 atoms, 64 k-points): 25 s on 4 vCPUs (AMD EPYC).", "r²SCAN relaxation in a fixed cell, 6 runs (cell with vacuum): from 38 s (76 atoms, 6 k-points, 5 steps) to 2.6 min (171 atoms, 4 k-points, 7 steps) on 16 vCPUs (AMD EPYC), summing to 10 min.", "r²SCAN single point with band energies, 3 runs (cell with vacuum): from 2.5 min (114 atoms, 8 k-points, bands at 17 k-points) to 5.6 min (171 atoms, 6 k-points, bands at 14 k-points) on 16 vCPUs (AMD EPYC), summing to 14 min.", "r²SCAN single point with band energies, 2 runs (19 atoms, bands at 1 k-point): 13 s (3×3×3 k-mesh) and 14 s (36 k-points) on 4 vCPUs (AMD EPYC).", "HSE06 single point with band energies (19 atoms, 3×3×3 k-mesh, bands at 7 k-points): 26 s on 16 vCPUs (AMD EPYC).", "HSE06 single point, 3 runs (2 k-points, cell with vacuum): from 63 s (76 atoms) to 2.6 min (114 atoms) on 16 vCPUs (AMD EPYC), summing to 6.1 min.", "Together these used 24 vCPU-hours.", "These runs were for 5 cuts of its faces together."]}}